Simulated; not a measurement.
{"material": "PdCu on O-terminated diamond(001)", "family": "contacts to diamond", "design": {"semiconductor": "diamond", "face": "(001)", "contact": "PdCu", "termination": "O"}, "name": "PdCu on O-terminated diamond(001)", "semiconductor": "diamond", "semiconductor_face": "(001)", "contact": "PdCu", "contact_structure": "relaxed from COD 9008813", "contact_space_group": "Pm-3m", "spin": "none, so any magnetic order is left out", "terminating_element": "O", "segregated_element": null, "method": "Periodic cells of alternating semiconductor and contact, each with two interfaces and its own orientation of the contact, which takes the strain. The learned potential PET-MAD chose each cell's endings and arrangement. Our DFT code then relaxed all but the semiconductor's middle in r²SCAN (PAW, 480 eV). A barrier joins r²SCAN's Fermi level to the bulk's HSE06 band edges through the electrostatic potential in that middle, with spin–orbit coupling in the valence edge. It and the interface energy are means of the cell's two interfaces. The interface energy is against the bulk semiconductor and the strained contact, whose strain energy is the learned potential's, at the chemical potentials given, which are in the middle of any range that is left free, and against the pure element for any added atoms. That with no reservoir has each cell at the potentials that favour it least, of those that the two crystals allow. A relaxation has settled once its forces are under 0.12 eV/Å and the next step promises under 0.03 eV, or once they are under 0.35 eV/Å and two steps have gained under 0.03 eV.", "check_against_measurements": {"summary": "This method failed its comparison with measurements on such contacts. Against published hole barriers of 38 contacts on bare or terminated diamond, it was 0.62 eV off (root mean square), and 0.31 eV too high on average. The difference between two contacts or terminations was 0.66 eV off, which ties with the 0.67 eV of predicting none. Compounds and interface energies are unchecked. That comparison came before terminated faces were made to keep their order, and a rerun of most of those cases was no better. The calculated gap is 5.30 eV, against a measured 5.47 (as quoted by Baumann and Nemanich, Journal of Applied Physics 83, 2072, 1998). So these values are this method's, and aren't known to be a real contact's.", "properties": {}}, "notes": ["the interface energy includes the added atoms' binding, against their own gas or crystal, so it can be negative", "every interface is clean and at 0 K; the search lets the outer 3 to 4 Å of each crystal mix, which for a reactive metal can take up most or all of the contact, as that may be only 11 Å thick", "the search is short and can miss the lowest arrangement, and the barriers have no image lowering or band bending", "the k-mesh is shifted to leave out the zone's centre, so states at a band's very edge aren't sampled; a negative barrier means that the Fermi level lies in the band, and its size is rough", "VASP supplied the band edges' small steps from the k-mesh to the true extrema, and the spin–orbit shift", "each face has one terminating atom for each of its outer atoms, and the search favoured arrangements that keep that layer on it under the contact"], "electron_barrier_eV": 2.08, "hole_barrier_eV": 3.21, "hse06_band_gap_eV": 5.3, "interface_energy_J_per_m2": -0.04, "interface_energy_with_no_reservoir_J_per_m2": -0.0, "values_are": "means over the cells", "cells_without_a_result": 0, "barrier_standard_error_eV": 0.26, "barrier_standard_error_is": "from the 0.52 eV by which such a contact's cells usually scatter", "chemical_potentials_against_the_elements_eV": {"C": 0.0, "Pd": -0.13, "Cu": -0.13}, "cells": [{"contact_face": "(110)", "contact_strains_percent": [3.5, -2.4], "area_angstrom2": 38.0, "formula": "C120Cu21O12Pd21", "electron_barrier_eV": 2.58, "hole_barrier_eV": 2.72, "interface_energy_J_per_m2": -0.25, "k_mesh": [6, 4, 1], "largest_force_eV_per_angstrom": 0.333, "relaxation_settled": true, "thickest_mixed_layer_angstrom": 0.0, "contact_atoms": 42, "contact_atoms_over_3.6_angstrom_from_the_semiconductors": 30, "structure_from_the_learned_potential": {"lattice_angstrom": [[5.035, 0.0, 0.0], [0.0, 7.553, 0.0], [-1.259, -0.021, 35.994]], "species": ["Cu", "Cu", "Cu", "Pd", "Pd", "Pd", "Pd", "Pd", "Pd", "Cu", "Cu", "Cu", "O", "O", "O", "O", "O", "O", "C", "C", "C", "C", "C", "C", "C", "C", "C", "C", "C", "C", "C", "C", "C", "C", "C", "C", "C", "C", "C", "C", "C", "C", "C", "C", "C", "C", "C", "C", "C", "C", "C", "C", "C", "C", "C", "C", "C", "C", "C", "C", "C", "C", "C", "C", "C", "C", "C", "C", "C", "C", "C", "C", "C", "C", "C", "C", "C", "C", "C", "C", "C", "C", "C", "C", "C", "C", "C", "C", "C", "C", "C", "C", "C", "C", "C", "C", "C", "C", "C", "C", "C", "C", "C", "C", "C", "C", "C", "C", "C", "C", "C", "C", "C", "C", "C", "C", "C", "C", "C", "C", "C", "C", "C", "C", "C", "C", "C", "C", "C", "C", "C", "C", "C", "C", "C", "C", "C", "C", "O", "O", "O", "O", "O", "O", "Cu", "Cu", "Cu", "Pd", "Pd", "Pd", "Pd", "Pd", "Pd", "Cu", "Cu", "Cu", "Pd", "Pd", "Pd", "Cu", "Cu", "Cu", "Pd", "Pd", "Pd", "Cu", "Cu", "Cu", "Pd", "Pd", "Pd", "Cu", "Cu", "Cu"], "cartesian_positions_angstrom": [[0.462, 7.515, -14.296], [2.065, 5.0, -14.296], [3.779, 2.482, -14.24], [1.262, 2.481, -14.248], [4.581, 5.023, -14.243], [2.983, 7.492, -14.241], [1.26, 6.252, -12.258], [4.691, 1.222, -12.228], [2.869, 3.735, -12.227], [0.353, 3.742, -12.171], [2.17, 1.216, -12.172], [3.778, 6.252, -12.091], [3.78, 6.302, -10.068], [1.262, 6.307, -10.056], [0.021, 3.827, -9.704], [2.535, 3.82, -9.699], [2.506, 1.229, -9.7], [5.028, 1.213, -9.698], [3.779, 3.784, -8.879], [1.261, 3.783, -8.874], [1.256, 1.248, -8.872], [3.778, 1.249, -8.877], [3.781, 6.298, -8.85], [1.256, 6.298, -8.843], [1.255, 2.516, -8.021], [3.784, 5.029, -8.014], [3.772, 2.516, -8.024], [3.775, 0.007, -8.007], [1.265, 5.03, -8.009], [1.256, 0.008, -8.003], [2.516, 2.524, -7.125], [-0.005, 2.521, -7.125], [0.005, 5.04, -7.111], [2.523, 5.039, -7.112], [2.517, 7.548, -7.109], [5.035, -0.002, -7.107], [0.001, 3.779, -6.228], [2.518, 3.78, -6.228], [2.518, 6.293, -6.223], [2.518, 1.261, -6.234], [5.036, 6.293, -6.221], [-0.001, 1.263, -6.231], [3.777, 3.774, -5.339], [1.26, 3.775, -5.337], [3.775, 1.264, -5.342], [3.778, 6.297, -5.335], [1.26, 6.298, -5.336], [1.26, 1.262, -5.342], [3.775, 7.559, -4.449], [1.26, 5.037, -4.45], [3.776, 5.035, -4.45], [3.777, 2.518, -4.448], [1.26, 7.557, -4.449], [1.259, 2.517, -4.448], [2.518, 0.0, -3.561], [2.518, 2.518, -3.561], [2.518, 5.036, -3.561], [0.0, 0.0, -3.561], [0.0, 2.518, -3.561], [0.0, 5.036, -3.561], [2.518, 1.259, -2.67], [2.518, 3.777, -2.67], [2.518, 6.294, -2.67], [0.0, 1.259, -2.67], [0.0, 3.777, -2.67], [5.036, 6.294, -2.67], [3.777, 6.294, -1.78], [3.777, 1.259, -1.78], [3.777, 3.777, -1.78], [1.259, 6.294, -1.78], [1.259, 1.259, -1.78], [1.259, 3.777, -1.78], [3.777, 7.553, -0.89], [3.777, 2.518, -0.89], [3.777, 5.036, -0.89], [1.259, 7.553, -0.89], [1.259, 2.518, -0.89], [1.259, 5.036, -0.89], [0.0, 5.036, 0.0], [0.0, 0.0, 0.0], [0.0, 2.518, 0.0], [2.518, 5.036, 0.0], [2.518, 0.0, 0.0], [2.518, 2.518, 0.0], [0.0, 6.294, 0.89], [0.0, 1.259, 0.89], [0.0, 3.777, 0.89], [2.518, 6.294, 0.89], [2.518, 1.259, 0.89], [2.518, 3.777, 0.89], [1.259, 3.777, 1.78], [1.259, 6.294, 1.78], [1.259, 1.259, 1.78], [3.777, 3.777, 1.78], [3.777, 6.294, 1.78], [3.777, 1.259, 1.78], [1.259, 5.036, 2.67], [1.259, 7.553, 2.67], [1.259, 2.518, 2.67], [3.777, 5.036, 2.67], [3.777, 7.553, 2.67], [3.777, 2.518, 2.67], [2.518, 2.518, 3.561], [2.518, 5.036, 3.561], [2.518, 0.0, 3.561], [5.036, 2.518, 3.561], [5.036, 5.036, 3.561], [5.036, 0.0, 3.561], [2.515, 1.26, 4.449], [2.514, 3.774, 4.45], [2.52, 6.296, 4.447], [-0.001, 6.292, 4.447], [-0.004, 3.776, 4.448], [0.002, 1.262, 4.447], [3.776, 6.298, 5.336], [3.778, 1.264, 5.333], [1.26, 6.296, 5.331], [3.774, 3.769, 5.338], [1.255, 3.774, 5.338], [1.258, 1.263, 5.34], [3.774, 0.005, 6.217], [3.776, 5.035, 6.214], [1.256, 7.552, 6.218], [1.259, 5.039, 6.215], [1.258, 2.519, 6.237], [3.771, 2.515, 6.238], [5.032, 0.008, 7.114], [2.515, -0.002, 7.119], [0.002, 5.027, 7.114], [2.52, 5.03, 7.116], [2.514, 2.514, 7.138], [-0.003, 2.516, 7.131], [5.032, 6.295, 7.95], [2.512, 6.29, 7.963], [2.515, 3.79, 7.982], [5.034, 1.249, 7.982], [2.52, 1.242, 7.985], [5.033, 3.785, 7.983], [1.273, 3.818, 8.808], [3.768, 1.212, 8.81], [3.789, 3.816, 8.813], [1.247, 1.216, 8.81], [5.024, 6.305, 9.165], [2.502, 6.301, 9.182], [2.523, 6.234, 11.203], [4.128, 3.727, 11.278], [0.91, 1.202, 11.281], [1.608, 3.721, 11.334], [3.43, 1.208, 11.337], [0.004, 6.236, 11.369], [1.727, 7.477, 13.353], [3.327, 5.008, 13.356], [0.003, 2.468, 13.359], [2.52, 2.468, 13.352], [4.242, 7.502, 13.408], [0.812, 4.984, 13.409], [1.702, 3.717, 15.458], [3.364, 1.225, 15.457], [0.016, 6.248, 15.487], [4.218, 3.74, 15.444], [0.848, 1.205, 15.441], [2.534, 6.249, 15.476], [0.014, 2.467, 17.553], [1.673, 7.514, 17.553], [3.388, 4.977, 17.553], [2.532, 2.469, 17.554], [4.186, 7.517, 17.554], [0.874, 4.973, 17.554], [3.364, 1.222, 19.649], [0.015, 6.244, 19.619], [1.7, 3.714, 19.649], [0.848, 1.202, 19.665], [2.533, 6.247, 19.63], [4.216, 3.736, 19.663]]}, "structure_relaxed_in_r2scan": {"lattice_angstrom": [[5.035, 0.0, 0.0], [0.0, 7.553, 0.0], [-1.252, -0.019, 36.096]], "species": ["Cu", "Cu", "Cu", "Pd", "Pd", "Pd", "Pd", "Pd", "Pd", "Cu", "Cu", "Cu", "O", "O", "O", "O", "O", "O", "C", "C", "C", "C", "C", "C", "C", "C", "C", "C", "C", "C", "C", "C", "C", "C", "C", "C", "C", "C", "C", "C", "C", "C", "C", "C", "C", "C", "C", "C", "C", "C", "C", "C", "C", "C", "C", "C", "C", "C", "C", "C", "C", "C", "C", "C", "C", "C", "C", "C", "C", "C", "C", "C", "C", "C", "C", "C", "C", "C", "C", "C", "C", "C", "C", "C", "C", "C", "C", "C", "C", "C", "C", "C", "C", "C", "C", "C", "C", "C", "C", "C", "C", "C", "C", "C", "C", "C", "C", "C", "C", "C", "C", "C", "C", "C", "C", "C", "C", "C", "C", "C", "C", "C", "C", "C", "C", "C", "C", "C", "C", "C", "C", "C", "C", "C", "C", "C", "C", "C", "O", "O", "O", "O", "O", "O", "Cu", "Cu", "Cu", "Pd", "Pd", "Pd", "Pd", "Pd", "Pd", "Cu", "Cu", "Cu", "Pd", "Pd", "Pd", "Cu", "Cu", "Cu", "Pd", "Pd", "Pd", "Cu", "Cu", "Cu", "Pd", "Pd", "Pd", "Cu", "Cu", "Cu"], "cartesian_positions_angstrom": [[0.48, 7.53, -14.33], [2.04, 5.008, -14.331], [3.779, 2.493, -14.298], [1.261, 2.492, -14.329], [4.557, 5.054, -14.302], [2.998, 7.486, -14.302], [1.262, 6.267, -12.275], [4.683, 1.258, -12.267], [2.874, 3.729, -12.268], [0.364, 3.765, -12.286], [2.158, 1.221, -12.284], [3.78, 6.269, -12.115], [3.771, 6.298, -10.117], [1.26, 6.296, -10.098], [0.015, 3.812, -9.695], [2.533, 3.822, -9.707], [2.5, 1.214, -9.706], [5.015, 1.21, -9.7], [3.776, 3.796, -8.879], [1.262, 3.795, -8.877], [1.258, 1.243, -8.88], [3.766, 1.242, -8.88], [3.781, 6.296, -8.886], [1.253, 6.296, -8.876], [1.258, 2.519, -8.025], [3.777, 5.039, -8.016], [3.781, 2.519, -8.027], [3.774, -0.001, -8.017], [1.258, 5.037, -8.013], [1.253, 0.002, -8.012], [2.52, 2.518, -7.129], [0.001, 2.518, -7.122], [-0.002, 5.035, -7.116], [2.517, 5.032, -7.119], [2.516, 7.553, -7.116], [5.032, -0.003, -7.114], [0.0, 3.778, -6.229], [2.519, 3.775, -6.232], [2.515, 6.291, -6.23], [2.516, 1.26, -6.232], [5.032, 6.292, -6.223], [-0.001, 1.257, -6.231], [3.776, 3.773, -5.338], [1.261, 3.775, -5.339], [3.775, 1.261, -5.34], [3.772, 6.295, -5.339], [1.257, 6.294, -5.339], [1.258, 1.259, -5.34], [3.777, 7.553, -4.451], [1.259, 5.036, -4.451], [3.777, 5.035, -4.452], [3.777, 2.516, -4.45], [1.259, 7.553, -4.451], [1.259, 2.516, -4.453], [2.518, 0.0, -3.561], [2.518, 2.518, -3.561], [2.518, 5.036, -3.561], [0.0, 0.0, -3.561], [0.0, 2.518, -3.561], [0.0, 5.036, -3.561], [2.518, 1.259, -2.67], [2.518, 3.777, -2.67], [2.518, 6.294, -2.67], [0.0, 1.259, -2.67], [0.0, 3.777, -2.67], [5.036, 6.294, -2.67], [3.777, 6.294, -1.78], [3.777, 1.259, -1.78], [3.777, 3.777, -1.78], [1.259, 6.294, -1.78], [1.259, 1.259, -1.78], [1.259, 3.777, -1.78], [3.777, 7.553, -0.89], [3.777, 2.518, -0.89], [3.777, 5.036, -0.89], [1.259, 7.553, -0.89], [1.259, 2.518, -0.89], [1.259, 5.036, -0.89], [0.0, 5.036, 0.0], [0.0, 0.0, 0.0], [0.0, 2.518, 0.0], [2.518, 5.036, 0.0], [2.518, 0.0, 0.0], [2.518, 2.518, 0.0], [0.0, 6.294, 0.89], [0.0, 1.259, 0.89], [0.0, 3.777, 0.89], [2.518, 6.294, 0.89], [2.518, 1.259, 0.89], [2.518, 3.777, 0.89], [1.259, 3.777, 1.78], [1.259, 6.294, 1.78], [1.259, 1.259, 1.78], [3.777, 3.777, 1.78], [3.777, 6.294, 1.78], [3.777, 1.259, 1.78], [1.259, 5.036, 2.67], [1.259, 7.553, 2.67], [1.259, 2.518, 2.67], [3.777, 5.036, 2.67], [3.777, 7.553, 2.67], [3.777, 2.518, 2.67], [2.518, 2.518, 3.561], [2.518, 5.036, 3.561], [2.518, 0.0, 3.561], [5.036, 2.518, 3.561], [5.036, 5.036, 3.561], [5.036, 0.0, 3.561], [2.519, 1.261, 4.447], [2.52, 3.774, 4.448], [2.52, 6.295, 4.452], [-0.0, 6.295, 4.453], [0.001, 3.774, 4.45], [0.001, 1.262, 4.449], [3.777, 6.292, 5.347], [3.777, 1.26, 5.337], [1.26, 6.294, 5.342], [3.778, 3.772, 5.341], [1.261, 3.775, 5.339], [1.261, 1.258, 5.337], [3.777, 0.006, 6.226], [3.778, 5.028, 6.228], [1.257, 7.558, 6.226], [1.26, 5.03, 6.227], [1.259, 2.516, 6.232], [3.781, 2.514, 6.236], [5.034, -0.001, 7.125], [2.515, -0.001, 7.125], [0.004, 5.033, 7.125], [2.52, 5.036, 7.127], [2.519, 2.517, 7.131], [0.003, 2.515, 7.138], [5.04, 6.292, 7.987], [2.514, 6.295, 7.992], [2.519, 3.79, 7.986], [5.035, 1.241, 7.99], [2.515, 1.244, 7.986], [5.032, 3.79, 7.989], [1.273, 3.81, 8.808], [3.758, 1.21, 8.812], [3.787, 3.817, 8.807], [1.246, 1.214, 8.808], [5.033, 6.293, 9.208], [2.515, 6.296, 9.223], [2.531, 6.25, 11.219], [4.144, 3.749, 11.384], [0.907, 1.204, 11.383], [1.619, 3.713, 11.369], [3.432, 1.241, 11.367], [0.013, 6.249, 11.381], [1.744, 7.468, 13.402], [3.306, 5.035, 13.404], [0.008, 2.474, 13.427], [2.525, 2.474, 13.397], [4.261, 7.513, 13.431], [0.789, 4.989, 13.434], [1.691, 3.724, 15.498], [3.362, 1.225, 15.498], [0.008, 6.251, 15.523], [4.206, 3.747, 15.486], [0.847, 1.202, 15.486], [2.526, 6.251, 15.526], [0.009, 2.474, 17.597], [1.673, 7.518, 17.596], [3.379, 4.983, 17.597], [2.527, 2.474, 17.598], [4.189, 7.519, 17.597], [0.863, 4.982, 17.597], [3.364, 1.223, 19.697], [0.009, 6.25, 19.671], [1.689, 3.724, 19.697], [0.849, 1.2, 19.708], [2.526, 6.251, 19.667], [4.204, 3.747, 19.708]]}}, {"contact_face": "(110)", "contact_strains_percent": [5.8, -4.6], "area_angstrom2": 50.7, "formula": "C136Cu28O16Pd28", "electron_barrier_eV": 1.99, "hole_barrier_eV": 3.31, "interface_energy_J_per_m2": -0.01, "rough_electron_barriers_at_the_semiconductors_upper_and_lower_faces_from_the_field_in_its_middle_eV": [1.61, 2.36], "k_mesh": [6, 4, 1], "largest_force_eV_per_angstrom": 0.264, "relaxation_settled": true, "thickest_mixed_layer_angstrom": 0.0, "contact_atoms": 56, "contact_atoms_over_3.6_angstrom_from_the_semiconductors": 52, "structure_from_the_learned_potential": {"lattice_angstrom": [[-5.035, 0.0, 0.0], [-2.518, -10.071, 0.0], [1.141, 1.263, 33.114]], "species": ["Cu", "Cu", "Pd", "Pd", "Pd", "Pd", "Cu", "Cu", "Pd", "Cu", "Cu", "Pd", "Pd", "Pd", "Cu", "Cu", "O", "O", "O", "O", "O", "O", "O", "O", "C", "C", "C", "C", "C", "C", "C", "C", "C", "C", "C", "C", "C", "C", "C", "C", "C", "C", "C", "C", "C", "C", "C", "C", "C", "C", "C", "C", "C", "C", "C", "C", "C", "C", "C", "C", "C", "C", "C", "C", "C", "C", "C", "C", "C", "C", "C", "C", "C", "C", "C", "C", "C", "C", "C", "C", "C", "C", "C", "C", "C", "C", "C", "C", "C", "C", "C", "C", "C", "C", "C", "C", "C", "C", "C", "C", "C", "C", "C", "C", "C", "C", "C", "C", "C", "C", "C", "C", "C", "C", "C", "C", "C", "C", "C", "C", "C", "C", "C", "C", "C", "C", "C", "C", "C", "C", "C", "C", "C", "C", "C", "C", "C", "C", "C", "C", "C", "C", "C", "C", "C", "C", "C", "C", "C", "C", "C", "C", "C", "C", "C", "C", "C", "C", "C", "C", "O", "O", "O", "O", "O", "O", "O", "O", "Cu", "Cu", "Cu", "Pd", "Pd", "Pd", "Pd", "Cu", "Cu", "Pd", "Pd", "Cu", "Pd", "Cu", "Pd", "Cu", "Pd", "Pd", "Pd", "Pd", "Cu", "Cu", "Cu", "Cu", "Pd", "Pd", "Pd", "Pd", "Cu", "Cu", "Cu", "Cu", "Pd", "Pd", "Pd", "Pd", "Cu", "Cu", "Cu", "Cu"], "cartesian_positions_angstrom": [[-1.687, -1.359, -12.499], [-5.892, -8.767, -12.493], [-2.196, -3.898, -12.464], [-5.39, -6.223, -12.466], [-3.373, -8.953, -12.488], [-4.203, -1.176, -12.478], [-2.874, -6.405, -12.441], [-4.714, -3.719, -12.423], [-2.525, -0.04, -10.491], [-4.318, -7.603, -10.55], [-3.266, -2.548, -10.534], [-0.753, -2.512, -10.425], [-6.829, -7.56, -10.429], [-3.77, -5.082, -10.425], [-1.25, -5.036, -10.336], [-5.042, 0.001, -10.299], [-2.513, -10.082, -8.291], [-2.51, -0.007, -8.278], [-6.289, -5.037, -7.938], [-3.777, -5.035, -7.932], [-3.76, -2.451, -7.921], [-1.234, -2.456, -7.917], [-3.787, -7.617, -7.92], [-6.309, -7.624, -7.911], [-2.52, -5.04, -7.109], [-5.034, -5.036, -7.106], [-5.027, -2.506, -7.098], [-2.519, -2.497, -7.101], [-2.528, -7.574, -7.093], [-5.034, -7.572, -7.093], [0.011, -0.007, -7.07], [-2.51, 0.0, -7.059], [-5.037, -6.296, -6.248], [-2.516, -3.772, -6.25], [-2.519, -6.301, -6.247], [-5.029, -3.776, -6.249], [-5.032, -1.267, -6.226], [-2.512, -1.266, -6.224], [-2.519, -8.817, -6.227], [-5.044, -8.806, -6.224], [-3.777, -6.298, -5.35], [-1.253, -3.778, -5.354], [-6.296, -6.302, -5.35], [-3.777, -3.776, -5.349], [-3.772, -1.258, -5.332], [-1.255, -1.255, -5.331], [-6.295, -8.814, -5.328], [-3.782, -8.812, -5.334], [-3.776, -5.038, -4.454], [-1.258, -5.039, -4.457], [-3.776, -2.521, -4.451], [-1.258, -2.521, -4.453], [-3.776, -7.552, -4.449], [-6.296, -7.555, -4.446], [-3.778, -0.001, -4.447], [-1.259, 0.002, -4.448], [-5.036, -10.071, -3.561], [-5.036, -7.553, -3.561], [-5.036, -5.036, -3.561], [-2.518, -10.071, -3.561], [-2.518, -7.553, -3.561], [-2.518, -5.036, -3.561], [-2.518, -2.518, -3.561], [-5.036, -2.518, -3.561], [-5.036, -8.812, -2.67], [-5.036, -6.294, -2.67], [-5.036, -3.777, -2.67], [-2.518, -8.812, -2.67], [-2.518, -6.294, -2.67], [-2.518, -3.777, -2.67], [-2.518, -1.259, -2.67], [-5.036, -1.259, -2.67], [-1.259, -1.259, -1.78], [-3.777, -8.812, -1.78], [-3.777, -6.294, -1.78], [-3.777, -1.259, -1.78], [-6.294, -8.812, -1.78], [-6.294, -6.294, -1.78], [-1.259, -3.777, -1.78], [-3.777, -3.777, -1.78], [-3.777, -10.071, -0.89], [-3.777, -7.553, -0.89], [-3.777, -5.036, -0.89], [-3.777, 0.0, -0.89], [-6.294, -7.553, -0.89], [-6.294, -5.036, -0.89], [-1.259, -2.518, -0.89], [-3.777, -2.518, -0.89], [-5.036, -2.518, 0.0], [-2.518, -10.071, 0.0], [-2.518, -7.553, 0.0], [-2.518, -2.518, 0.0], [-5.036, -10.071, 0.0], [-5.036, -7.553, 0.0], [-5.036, -5.036, 0.0], [-2.518, -5.036, 0.0], [-5.036, -1.259, 0.89], [-2.518, -8.812, 0.89], [-2.518, -6.294, 0.89], [-2.518, -1.259, 0.89], [-5.036, -8.812, 0.89], [-5.036, -6.294, 0.89], [-5.036, -3.777, 0.89], [-2.518, -3.777, 0.89], [-3.777, -3.777, 1.78], [-3.777, -1.259, 1.78], [-6.294, -8.812, 1.78], [-1.259, -3.777, 1.78], [-1.259, -1.259, 1.78], [-3.777, -8.812, 1.78], [-3.777, -6.294, 1.78], [-6.294, -6.294, 1.78], [-3.777, -2.518, 2.67], [-6.294, -10.071, 2.67], [-6.294, -7.553, 2.67], [-1.259, -2.518, 2.67], [-3.777, -10.071, 2.67], [-3.777, -7.553, 2.67], [-3.777, -5.036, 2.67], [-1.259, -5.036, 2.67], [-2.518, -5.036, 3.561], [-2.518, -2.518, 3.561], [-5.036, -10.071, 3.561], [-5.036, -5.036, 3.561], [-5.036, -2.518, 3.561], [-2.518, -10.071, 3.561], [-2.518, -7.553, 3.561], [-5.036, -7.553, 3.561], [-5.035, -3.778, 4.455], [-2.52, -3.772, 4.453], [-5.037, -8.815, 4.449], [-2.519, -6.298, 4.449], [-5.035, -1.254, 4.449], [-5.037, -6.292, 4.452], [-2.519, -1.261, 4.451], [-2.522, -8.814, 4.452], [-1.262, -3.777, 5.346], [-3.778, -1.258, 5.34], [-1.257, -1.26, 5.338], [-3.777, -3.777, 5.342], [-3.776, -6.296, 5.34], [-6.293, -8.812, 5.338], [-3.78, -8.809, 5.339], [-6.3, -6.292, 5.341], [-3.779, -5.034, 6.232], [-6.295, -5.036, 6.227], [-3.778, -2.514, 6.235], [-3.774, 0.002, 6.229], [-1.26, -2.518, 6.231], [-6.294, -7.552, 6.227], [-1.258, 0.002, 6.231], [-3.776, -7.553, 6.228], [-2.52, -5.04, 7.089], [-2.517, -2.514, 7.086], [-5.034, -10.065, 7.084], [-5.039, -5.038, 7.087], [-5.038, -2.514, 7.093], [-5.036, -7.557, 7.084], [-2.51, -10.064, 7.085], [-2.518, -7.557, 7.085], [-2.523, -3.78, 7.915], [-5.038, -1.253, 7.914], [-2.52, -1.26, 7.915], [-2.53, -6.301, 7.916], [-5.046, -6.299, 7.911], [-5.034, -8.815, 7.91], [-5.044, -3.777, 7.922], [-2.515, -8.815, 7.915], [-2.174, -1.306, 10.343], [-5.056, -3.733, 10.308], [-3.19, -6.376, 10.383], [-4.689, -1.161, 10.348], [-5.709, -6.271, 10.341], [-2.54, -3.874, 10.345], [-3.911, -8.869, 10.366], [-6.426, -8.76, 10.382], [-3.591, -2.508, 12.28], [-1.07, -2.55, 12.372], [-4.187, -5.024, 12.377], [-1.663, -5.08, 12.405], [-2.996, 0.007, 12.403], [-4.825, -7.548, 12.373], [-2.306, -7.586, 12.443], [-2.997, -10.083, 12.451], [-4.487, -1.326, 14.44], [-3.929, -8.787, 14.466], [-5.78, -6.334, 14.467], [-2.663, -3.749, 14.416], [-1.966, -1.25, 14.412], [-6.445, -8.858, 14.523], [-3.265, -6.267, 14.435], [-5.182, -3.817, 14.472], [-2.897, -0.099, 16.516], [-2.389, -7.499, 16.519], [-4.207, -5.102, 16.527], [-1.096, -2.484, 16.514], [-0.377, 0.017, 16.488], [-4.908, -7.614, 16.541], [-1.693, -4.995, 16.5], [-3.612, -2.592, 16.532], [-3.895, -8.845, 18.574], [-5.807, -6.299, 18.576], [-2.652, -3.801, 18.617], [-4.538, -1.284, 18.575], [-6.413, -8.834, 18.471], [-3.287, -6.319, 18.655], [-5.172, -3.791, 18.526], [-2.023, -1.286, 18.656]]}, "structure_relaxed_in_r2scan": {"lattice_angstrom": [[-5.035, 0.0, 0.0], [-2.518, -10.071, 0.0], [1.094, 1.219, 33.735]], "species": ["Cu", "Cu", "Pd", "Pd", "Pd", "Pd", "Cu", "Cu", "Pd", "Cu", "Cu", "Pd", "Pd", "Pd", "Cu", "Cu", "O", "O", "O", "O", "O", "O", "O", "O", "C", "C", "C", "C", "C", "C", "C", "C", "C", "C", "C", "C", "C", "C", "C", "C", "C", "C", "C", "C", "C", "C", "C", "C", "C", "C", "C", "C", "C", "C", "C", "C", "C", "C", "C", "C", "C", "C", "C", "C", "C", "C", "C", "C", "C", "C", "C", "C", "C", "C", "C", "C", "C", "C", "C", "C", "C", "C", "C", "C", "C", "C", "C", "C", "C", "C", "C", "C", "C", "C", "C", "C", "C", "C", "C", "C", "C", "C", "C", "C", "C", "C", "C", "C", "C", "C", "C", "C", "C", "C", "C", "C", "C", "C", "C", "C", "C", "C", "C", "C", "C", "C", "C", "C", "C", "C", "C", "C", "C", "C", "C", "C", "C", "C", "C", "C", "C", "C", "C", "C", "C", "C", "C", "C", "C", "C", "C", "C", "C", "C", "C", "C", "C", "C", "C", "C", "O", "O", "O", "O", "O", "O", "O", "O", "Cu", "Cu", "Cu", "Pd", "Pd", "Pd", "Pd", "Cu", "Cu", "Pd", "Pd", "Cu", "Pd", "Cu", "Pd", "Cu", "Pd", "Pd", "Pd", "Pd", "Cu", "Cu", "Cu", "Cu", "Pd", "Pd", "Pd", "Pd", "Cu", "Cu", "Cu", "Cu", "Pd", "Pd", "Pd", "Pd", "Cu", "Cu", "Cu", "Cu"], "cartesian_positions_angstrom": [[-1.694, -1.328, -12.587], [-5.857, -8.754, -12.653], [-2.133, -3.893, -12.664], [-5.412, -6.186, -12.67], [-3.339, -8.954, -12.607], [-4.211, -1.124, -12.613], [-2.893, -6.38, -12.598], [-4.655, -3.698, -12.66], [-2.536, 0.02, -10.558], [-4.368, -7.537, -10.747], [-3.166, -2.516, -10.749], [-0.653, -2.582, -10.585], [-6.875, -7.564, -10.586], [-3.797, -5.015, -10.586], [-1.279, -5.068, -10.556], [-5.054, -0.031, -10.363], [-2.517, -10.066, -8.344], [-2.514, -0.002, -8.333], [-6.296, -5.036, -7.917], [-3.776, -5.036, -7.92], [-3.769, -2.47, -7.913], [-1.249, -2.471, -7.924], [-3.78, -7.601, -7.914], [-6.302, -7.598, -7.92], [-2.515, -5.036, -7.1], [-5.036, -5.034, -7.103], [-5.034, -2.496, -7.103], [-2.518, -2.501, -7.102], [-2.517, -7.574, -7.101], [-5.029, -7.571, -7.102], [-0.004, 0.001, -7.107], [-2.514, 0.0, -7.105], [-5.036, -6.298, -6.243], [-2.515, -3.772, -6.243], [-2.52, -6.302, -6.241], [-5.035, -3.768, -6.241], [-5.037, -1.254, -6.239], [-2.518, -1.257, -6.24], [-2.517, -8.815, -6.237], [-5.034, -8.814, -6.239], [-3.778, -6.297, -5.344], [-1.26, -3.774, -5.344], [-6.294, -6.294, -5.345], [-3.774, -3.774, -5.345], [-3.778, -1.263, -5.342], [-1.261, -1.263, -5.34], [-6.291, -8.809, -5.34], [-3.775, -8.81, -5.34], [-3.777, -5.035, -4.454], [-1.259, -5.034, -4.453], [-3.775, -2.516, -4.448], [-1.259, -2.517, -4.448], [-3.777, -7.555, -4.449], [-6.295, -7.553, -4.45], [-3.776, -0.002, -4.455], [-1.26, -0.001, -4.453], [-5.036, -10.071, -3.561], [-5.036, -7.553, -3.561], [-5.036, -5.036, -3.561], [-2.518, -10.071, -3.561], [-2.518, -7.553, -3.561], [-2.518, -5.036, -3.561], [-2.518, -2.518, -3.561], [-5.036, -2.518, -3.561], [-5.036, -8.812, -2.67], [-5.036, -6.294, -2.67], [-5.036, -3.777, -2.67], [-2.518, -8.812, -2.67], [-2.518, -6.294, -2.67], [-2.518, -3.777, -2.67], [-2.518, -1.259, -2.67], [-5.036, -1.259, -2.67], [-1.259, -1.259, -1.78], [-3.777, -8.812, -1.78], [-3.777, -6.294, -1.78], [-3.777, -1.259, -1.78], [-6.294, -8.812, -1.78], [-6.294, -6.294, -1.78], [-1.259, -3.777, -1.78], [-3.777, -3.777, -1.78], [-3.777, -10.071, -0.89], [-3.777, -7.553, -0.89], [-3.777, -5.036, -0.89], [-3.777, 0.0, -0.89], [-6.294, -7.553, -0.89], [-6.294, -5.036, -0.89], [-1.259, -2.518, -0.89], [-3.777, -2.518, -0.89], [-5.036, -2.518, 0.0], [-2.518, -10.071, 0.0], [-2.518, -7.553, 0.0], [-2.518, -2.518, 0.0], [-5.036, -10.071, 0.0], [-5.036, -7.553, 0.0], [-5.036, -5.036, 0.0], [-2.518, -5.036, 0.0], [-5.036, -1.259, 0.89], [-2.518, -8.812, 0.89], [-2.518, -6.294, 0.89], [-2.518, -1.259, 0.89], [-5.036, -8.812, 0.89], [-5.036, -6.294, 0.89], [-5.036, -3.777, 0.89], [-2.518, -3.777, 0.89], [-3.777, -3.777, 1.78], [-3.777, -1.259, 1.78], [-6.294, -8.812, 1.78], [-1.259, -3.777, 1.78], [-1.259, -1.259, 1.78], [-3.777, -8.812, 1.78], [-3.777, -6.294, 1.78], [-6.294, -6.294, 1.78], [-3.777, -2.518, 2.67], [-6.294, -10.071, 2.67], [-6.294, -7.553, 2.67], [-1.259, -2.518, 2.67], [-3.777, -10.071, 2.67], [-3.777, -7.553, 2.67], [-3.777, -5.036, 2.67], [-1.259, -5.036, 2.67], [-2.518, -5.036, 3.561], [-2.518, -2.518, 3.561], [-5.036, -10.071, 3.561], [-5.036, -5.036, 3.561], [-5.036, -2.518, 3.561], [-2.518, -10.071, 3.561], [-2.518, -7.553, 3.561], [-5.036, -7.553, 3.561], [-5.034, -3.775, 4.451], [-2.517, -3.778, 4.451], [-5.035, -8.812, 4.45], [-2.519, -6.293, 4.451], [-5.036, -1.259, 4.452], [-5.036, -6.295, 4.45], [-2.516, -1.258, 4.451], [-2.518, -8.812, 4.45], [-1.258, -3.78, 5.342], [-3.775, -1.261, 5.34], [-1.258, -1.259, 5.34], [-3.775, -3.778, 5.34], [-3.778, -6.295, 5.34], [-6.294, -8.809, 5.339], [-3.777, -8.811, 5.34], [-6.294, -6.296, 5.338], [-3.776, -5.036, 6.233], [-6.294, -5.039, 6.235], [-3.779, -2.521, 6.233], [-3.775, 0.002, 6.231], [-1.26, -2.518, 6.233], [-6.294, -7.551, 6.234], [-1.257, -0.0, 6.231], [-3.775, -7.552, 6.236], [-2.519, -5.044, 7.101], [-2.52, -2.518, 7.102], [-5.033, -10.074, 7.1], [-5.034, -5.043, 7.102], [-5.037, -2.522, 7.103], [-5.036, -7.559, 7.102], [-2.516, -10.071, 7.102], [-2.515, -7.556, 7.103], [-2.525, -3.782, 7.915], [-5.034, -1.26, 7.915], [-2.512, -1.261, 7.909], [-2.509, -6.298, 7.911], [-5.036, -6.299, 7.917], [-5.031, -8.814, 7.915], [-5.029, -3.779, 7.912], [-2.515, -8.816, 7.914], [-2.047, -1.318, 10.906], [-5.058, -3.703, 10.725], [-3.28, -6.358, 10.913], [-4.574, -1.16, 10.733], [-5.801, -6.202, 10.743], [-2.542, -3.875, 10.743], [-3.848, -8.897, 10.775], [-6.366, -8.729, 10.746], [-3.516, -2.467, 12.715], [-0.992, -2.645, 12.842], [-4.283, -4.944, 12.829], [-1.762, -5.125, 12.873], [-3.041, 0.088, 12.832], [-4.783, -7.495, 12.741], [-2.26, -7.674, 12.862], [-3.034, -10.163, 12.874], [-4.483, -1.359, 14.891], [-3.963, -8.761, 14.882], [-5.746, -6.389, 14.9], [-2.702, -3.722, 14.878], [-1.966, -1.227, 14.788], [-6.478, -8.887, 15.022], [-3.229, -6.259, 14.797], [-5.219, -3.853, 15.019], [-2.89, -0.165, 16.97], [-2.441, -7.455, 16.962], [-4.142, -5.198, 16.977], [-1.188, -2.421, 16.963], [-0.372, 0.058, 16.9], [-4.961, -7.683, 17.012], [-1.625, -4.982, 16.909], [-3.709, -2.637, 17.018], [-3.897, -8.9, 19.039], [-5.836, -6.298, 19.028], [-2.64, -3.863, 19.038], [-4.615, -1.238, 19.028], [-6.418, -8.82, 18.911], [-3.311, -6.383, 19.158], [-5.161, -3.783, 18.905], [-2.103, -1.316, 19.157]]}}, {"contact_face": "(100)", "contact_strains_percent": [-5.5, -5.5], "area_angstrom2": 31.7, "formula": "C90Cu16O10Pd20", "electron_barrier_eV": 1.58, "hole_barrier_eV": 3.72, "interface_energy_J_per_m2": 0.27, "k_mesh": [6, 6, 1], "largest_force_eV_per_angstrom": 0.254, "relaxation_settled": true, "thickest_mixed_layer_angstrom": 0.0, "contact_atoms": 36, "contact_atoms_over_3.6_angstrom_from_the_semiconductors": 36, "structure_from_the_learned_potential": {"lattice_angstrom": [[2.518, 5.035, 0.0], [-5.035, 2.518, 0.0], [-0.33, 2.451, 34.815]], "species": ["Pd", "Pd", "Pd", "Pd", "Cu", "Cu", "Cu", "Cu", "Pd", "Pd", "Pd", "Pd", "O", "O", "O", "O", "O", "C", "C", "C", "C", "C", "C", "C", "C", "C", "C", "C", "C", "C", "C", "C", "C", "C", "C", "C", "C", "C", "C", "C", "C", "C", "C", "C", "C", "C", "C", "C", "C", "C", "C", "C", "C", "C", "C", "C", "C", "C", "C", "C", "C", "C", "C", "C", "C", "C", "C", "C", "C", "C", "C", "C", "C", "C", "C", "C", "C", "C", "C", "C", "C", "C", "C", "C", "C", "C", "C", "C", "C", "C", "C", "C", "C", "C", "C", "C", "C", "C", "C", "C", "C", "C", "C", "C", "C", "C", "C", "O", "O", "O", "O", "O", "Pd", "Pd", "Pd", "Pd", "Cu", "Cu", "Cu", "Cu", "Pd", "Pd", "Pd", "Pd", "Cu", "Cu", "Cu", "Cu", "Pd", "Pd", "Pd", "Pd", "Cu", "Cu", "Cu", "Cu"], "cartesian_positions_angstrom": [[0.14, 3.808, -14.553], [-1.119, 1.29, -14.534], [-2.378, 5.067, -14.494], [-3.636, 2.549, -14.48], [-0.455, 5.673, -12.85], [-4.301, 4.462, -12.849], [-3.053, 6.966, -12.849], [-1.7, 3.17, -12.848], [-2.375, 5.069, -11.287], [-3.637, 2.553, -11.295], [-1.122, 1.29, -11.204], [0.142, 3.805, -11.182], [-3.768, 3.778, -8.796], [1.267, 3.781, -8.804], [-1.256, 3.795, -8.803], [-1.254, 1.274, -8.797], [-1.252, 6.304, -8.8], [-3.771, 5.036, -7.978], [-1.255, 2.539, -7.974], [1.264, 5.036, -7.979], [-1.255, 5.047, -7.972], [-3.773, 2.522, -7.977], [0.006, 2.522, -7.117], [-2.514, 5.042, -7.114], [-2.514, 2.525, -7.117], [2.521, 5.04, -7.116], [0.008, 5.042, -7.116], [-0.0, 6.3, -6.227], [0.0, 1.262, -6.225], [-2.516, 3.782, -6.223], [-2.516, 6.301, -6.223], [-0.001, 3.782, -6.224], [-1.258, 1.268, -5.338], [-1.259, 6.297, -5.334], [-3.776, 3.784, -5.336], [-1.259, 3.78, -5.334], [1.26, 3.78, -5.338], [-1.259, 5.039, -4.447], [1.258, 5.041, -4.452], [-3.775, 2.524, -4.449], [-3.776, 5.042, -4.446], [-1.26, 2.522, -4.446], [0.0, 5.036, -3.561], [-2.518, 2.518, -3.561], [-2.518, 5.036, -3.561], [0.0, 0.0, -3.561], [0.0, 2.518, -3.561], [0.0, 6.294, -2.67], [-2.518, 3.777, -2.67], [-2.518, 6.294, -2.67], [0.0, 1.259, -2.67], [0.0, 3.777, -2.67], [1.259, 3.777, -1.78], [-1.259, 1.259, -1.78], [-1.259, 3.777, -1.78], [-1.259, 6.294, -1.78], [-3.777, 3.777, -1.78], [1.259, 5.036, -0.89], [-1.259, 2.518, -0.89], [-1.259, 5.036, -0.89], [-3.777, 2.518, -0.89], [1.259, 2.518, -0.89], [-2.518, 5.036, 0.0], [0.0, 0.0, 0.0], [0.0, 2.518, 0.0], [0.0, 5.036, 0.0], [-2.518, 2.518, 0.0], [-2.518, 6.294, 0.89], [0.0, 1.259, 0.89], [0.0, 3.777, 0.89], [-2.518, 1.259, 0.89], [-2.518, 3.777, 0.89], [-1.259, 3.777, 1.78], [-1.259, 6.294, 1.78], [-3.777, 3.777, 1.78], [1.259, 3.777, 1.78], [-1.259, 1.259, 1.78], [-1.259, 5.036, 2.67], [-3.777, 2.518, 2.67], [1.259, 2.518, 2.67], [1.259, 5.036, 2.67], [-1.259, 2.518, 2.67], [0.0, 2.518, 3.561], [0.0, 5.036, 3.561], [-2.518, 2.518, 3.561], [-2.518, 5.036, 3.561], [0.0, 0.0, 3.561], [-0.002, 6.294, 4.452], [-2.516, 6.292, 4.453], [-0.0, 1.262, 4.45], [-0.004, 3.776, 4.451], [-2.517, 3.778, 4.451], [-1.261, 1.256, 5.342], [1.256, 3.779, 5.336], [-1.256, 6.293, 5.341], [-3.777, 3.778, 5.338], [-1.26, 3.779, 5.34], [1.253, 5.035, 6.227], [-3.776, 5.036, 6.23], [-1.26, 2.519, 6.229], [-3.78, 2.519, 6.228], [-1.259, 5.038, 6.234], [-0.002, 2.517, 7.089], [-2.516, 5.04, 7.096], [-2.522, 7.556, 7.085], [-2.521, 2.523, 7.092], [0.001, 5.023, 7.092], [-2.516, 6.305, 7.913], [-0.005, 1.257, 7.912], [-2.519, 1.253, 7.92], [0.001, 3.77, 7.924], [-2.522, 3.777, 7.925], [-0.187, 6.26, 10.317], [-1.451, 3.745, 10.302], [2.328, 5.002, 10.405], [1.065, 2.486, 10.404], [-3.296, 3.103, 11.966], [-0.853, 1.876, 11.968], [-2.044, 5.614, 11.966], [0.395, 4.385, 11.966], [1.069, 2.485, 13.611], [-1.45, 3.743, 13.663], [2.327, 5.002, 13.603], [-0.191, 6.261, 13.65], [-2.089, 5.642, 15.303], [0.451, 4.371, 15.303], [-3.352, 3.116, 15.303], [-0.811, 1.846, 15.303], [-1.449, 3.743, 16.965], [1.068, 2.484, 16.96], [-0.19, 6.261, 16.972], [2.327, 5.002, 16.969], [-2.097, 5.634, 18.629], [0.451, 4.359, 18.629], [-3.351, 3.127, 18.629], [-0.802, 1.852, 18.629]]}, "structure_relaxed_in_r2scan": {"lattice_angstrom": [[2.518, 5.035, 0.0], [-5.035, 2.518, 0.0], [-0.33, 2.45, 35.517]], "species": ["Pd", "Pd", "Pd", "Pd", "Cu", "Cu", "Cu", "Cu", "Pd", "Pd", "Pd", "Pd", "O", "O", "O", "O", "O", "C", "C", "C", "C", "C", "C", "C", "C", "C", "C", "C", "C", "C", "C", "C", "C", "C", "C", "C", "C", "C", "C", "C", "C", "C", "C", "C", "C", "C", "C", "C", "C", "C", "C", "C", "C", "C", "C", "C", "C", "C", "C", "C", "C", "C", "C", "C", "C", "C", "C", "C", "C", "C", "C", "C", "C", "C", "C", "C", "C", "C", "C", "C", "C", "C", "C", "C", "C", "C", "C", "C", "C", "C", "C", "C", "C", "C", "C", "C", "C", "C", "C", "C", "C", "C", "C", "C", "C", "C", "C", "O", "O", "O", "O", "O", "Pd", "Pd", "Pd", "Pd", "Cu", "Cu", "Cu", "Cu", "Pd", "Pd", "Pd", "Pd", "Cu", "Cu", "Cu", "Cu", "Pd", "Pd", "Pd", "Pd", "Cu", "Cu", "Cu", "Cu"], "cartesian_positions_angstrom": [[0.133, 3.807, -15.096], [-1.126, 1.29, -14.835], [-2.385, 5.066, -14.998], [-3.644, 2.548, -14.757], [-0.5, 5.546, -13.282], [-4.269, 4.586, -13.283], [-3.133, 6.861, -13.281], [-1.636, 3.272, -13.281], [-2.384, 5.067, -11.611], [-3.644, 2.549, -11.888], [-1.125, 1.289, -11.737], [0.133, 3.807, -11.464], [-3.778, 3.778, -8.792], [1.272, 3.779, -8.806], [-1.258, 3.776, -8.802], [-1.271, 1.259, -8.81], [-1.258, 6.294, -8.789], [-3.773, 5.034, -7.993], [-1.259, 2.514, -7.997], [1.26, 5.041, -7.997], [-1.258, 5.037, -7.992], [-3.775, 2.52, -7.988], [0.0, 2.52, -7.124], [-2.516, 5.036, -7.118], [-2.514, 2.52, -7.12], [2.516, 5.038, -7.122], [0.003, 5.037, -7.124], [0.004, 6.295, -6.231], [-0.003, 1.262, -6.23], [-2.516, 3.778, -6.225], [-2.519, 6.297, -6.229], [0.001, 3.778, -6.23], [-1.259, 1.261, -5.338], [-1.256, 6.294, -5.343], [-3.779, 3.778, -5.34], [-1.256, 3.778, -5.338], [1.259, 3.78, -5.339], [-1.258, 5.038, -4.45], [1.258, 5.039, -4.449], [-3.777, 2.518, -4.452], [-3.777, 5.038, -4.45], [-1.258, 2.519, -4.448], [0.0, 5.036, -3.561], [-2.518, 2.518, -3.561], [-2.518, 5.036, -3.561], [0.0, 0.0, -3.561], [0.0, 2.518, -3.561], [0.0, 6.294, -2.67], [-2.518, 3.777, -2.67], [-2.518, 6.294, -2.67], [0.0, 1.259, -2.67], [0.0, 3.777, -2.67], [1.259, 3.777, -1.78], [-1.259, 1.259, -1.78], [-1.259, 3.777, -1.78], [-1.259, 6.294, -1.78], [-3.777, 3.777, -1.78], [1.259, 5.036, -0.89], [-1.259, 2.518, -0.89], [-1.259, 5.036, -0.89], [-3.777, 2.518, -0.89], [1.259, 2.518, -0.89], [-2.518, 5.036, 0.0], [0.0, 0.0, 0.0], [0.0, 2.518, 0.0], [0.0, 5.036, 0.0], [-2.518, 2.518, 0.0], [-2.518, 6.294, 0.89], [0.0, 1.259, 0.89], [0.0, 3.777, 0.89], [-2.518, 1.259, 0.89], [-2.518, 3.777, 0.89], [-1.259, 3.777, 1.78], [-1.259, 6.294, 1.78], [-3.777, 3.777, 1.78], [1.259, 3.777, 1.78], [-1.259, 1.259, 1.78], [-1.259, 5.036, 2.67], [-3.777, 2.518, 2.67], [1.259, 2.518, 2.67], [1.259, 5.036, 2.67], [-1.259, 2.518, 2.67], [0.0, 2.518, 3.561], [0.0, 5.036, 3.561], [-2.518, 2.518, 3.561], [-2.518, 5.036, 3.561], [0.0, 0.0, 3.561], [-0.0, 6.294, 4.448], [-2.519, 6.294, 4.447], [0.004, 1.258, 4.45], [-0.0, 3.778, 4.448], [-2.517, 3.776, 4.45], [-1.259, 1.259, 5.337], [1.258, 3.774, 5.338], [-1.26, 6.296, 5.339], [-3.774, 3.777, 5.344], [-1.258, 3.777, 5.342], [1.26, 5.036, 6.235], [-3.775, 5.037, 6.237], [-1.259, 2.516, 6.234], [-3.776, 2.517, 6.24], [-1.26, 5.037, 6.237], [-0.0, 2.518, 7.103], [-2.518, 5.044, 7.108], [-2.517, 7.547, 7.109], [-2.514, 2.515, 7.109], [-0.0, 5.037, 7.108], [-2.522, 6.292, 7.921], [-0.004, 1.26, 7.908], [-2.518, 1.26, 7.923], [0.005, 3.775, 7.919], [-2.509, 3.778, 7.92], [-0.197, 6.257, 10.89], [-1.455, 3.739, 10.598], [2.321, 4.997, 10.956], [1.061, 2.48, 10.653], [-3.26, 3.233, 12.379], [-0.779, 1.989, 12.38], [-2.134, 5.489, 12.38], [0.347, 4.246, 12.378], [1.061, 2.48, 14.144], [-1.456, 3.739, 14.16], [2.32, 4.998, 13.883], [-0.198, 6.257, 13.881], [-2.02, 5.743, 15.663], [0.484, 4.491, 15.663], [-3.397, 2.988, 15.663], [-0.893, 1.736, 15.663], [-1.456, 3.739, 17.201], [1.062, 2.48, 17.162], [-0.197, 6.257, 17.45], [2.32, 4.998, 17.411], [-2.173, 5.528, 18.949], [0.406, 4.239, 18.95], [-3.318, 3.24, 18.95], [-0.739, 1.95, 18.95]]}}, {"contact_face": "(100)", "contact_strains_percent": [6.9, 6.9], "area_angstrom2": 50.7, "formula": "C136Cu25O16Pd25", "electron_barrier_eV": 2.19, "hole_barrier_eV": 3.11, "interface_energy_J_per_m2": -0.17, "rough_electron_barriers_at_the_semiconductors_upper_and_lower_faces_from_the_field_in_its_middle_eV": [1.56, 2.81], "k_mesh": [4, 4, 1], "largest_force_eV_per_angstrom": 0.257, "relaxation_settled": true, "thickest_mixed_layer_angstrom": 0.0, "contact_atoms": 50, "contact_atoms_over_3.6_angstrom_from_the_semiconductors": 41, "structure_from_the_learned_potential": {"lattice_angstrom": [[5.035, 5.035, 0.0], [-5.035, 5.035, 0.0], [3.62, 1.265, 32.419]], "species": ["Cu", "Cu", "Cu", "Cu", "Cu", "Pd", "Pd", "Pd", "Pd", "Pd", "Cu", "Cu", "Cu", "Cu", "Cu", "O", "O", "O", "O", "O", "O", "O", "O", "C", "C", "C", "C", "C", "C", "C", "C", "C", "C", "C", "C", "C", "C", "C", "C", "C", "C", "C", "C", "C", "C", "C", "C", "C", "C", "C", "C", "C", "C", "C", "C", "C", "C", "C", "C", "C", "C", "C", "C", "C", "C", "C", "C", "C", "C", "C", "C", "C", "C", "C", "C", "C", "C", "C", "C", "C", "C", "C", "C", "C", "C", "C", "C", "C", "C", "C", "C", "C", "C", "C", "C", "C", "C", "C", "C", "C", "C", "C", "C", "C", "C", "C", "C", "C", "C", "C", "C", "C", "C", "C", "C", "C", "C", "C", "C", "C", "C", "C", "C", "C", "C", "C", "C", "C", "C", "C", "C", "C", "C", "C", "C", "C", "C", "C", "C", "C", "C", "C", "C", "C", "C", "C", "C", "C", "C", "C", "C", "C", "C", "C", "C", "C", "C", "C", "C", "O", "O", "O", "O", "O", "O", "O", "O", "Pd", "Pd", "Pd", "Pd", "Pd", "Cu", "Cu", "Cu", "Cu", "Cu", "Pd", "Pd", "Pd", "Pd", "Pd", "Cu", "Cu", "Cu", "Cu", "Cu", "Pd", "Pd", "Pd", "Pd", "Pd", "Cu", "Cu", "Cu", "Cu", "Cu", "Pd", "Pd", "Pd", "Pd", "Pd"], "cartesian_positions_angstrom": [[-3.035, 6.037, -12.67], [3.011, 4.073, -12.67], [-0.986, 2.044, -12.67], [0.958, 8.066, -12.669], [-0.012, 5.054, -12.672], [2.036, 6.085, -11.331], [-2.065, 4.023, -11.33], [-1.074, 7.115, -11.3], [1.047, 2.988, -11.301], [-0.012, 0.02, -11.295], [-0.013, 5.053, -10.196], [0.983, 8.042, -10.048], [-1.01, 2.064, -10.051], [3.012, 4.062, -9.98], [-3.035, 6.04, -9.972], [-2.536, 5.019, -8.315], [2.529, 5.06, -8.319], [5.036, 5.031, -8.316], [0.005, 5.033, -8.3], [1.248, 7.558, -7.937], [-1.24, 2.514, -7.942], [1.273, 2.533, -7.913], [-1.267, 7.57, -7.913], [2.518, 7.555, -7.114], [-0.027, 7.557, -7.088], [0.022, 2.522, -7.093], [-2.511, 5.046, -7.085], [2.502, 5.032, -7.087], [5.032, 5.038, -7.094], [-2.519, 7.563, -7.076], [-0.001, 5.039, -7.071], [2.512, 6.302, -6.252], [-2.514, 3.772, -6.255], [-0.0, 1.266, -6.242], [-0.002, 3.776, -6.236], [-2.515, 6.303, -6.238], [-0.001, 6.301, -6.234], [2.518, 3.782, -6.23], [-0.001, 8.813, -6.239], [3.774, 6.296, -5.341], [-1.256, 8.812, -5.332], [1.255, 3.773, -5.334], [1.26, 6.302, -5.336], [-3.776, 6.294, -5.338], [-1.263, 3.776, -5.338], [-3.771, 3.778, -5.342], [-1.26, 6.293, -5.332], [3.776, 5.036, -4.451], [-1.258, 5.035, -4.451], [-3.777, 5.037, -4.453], [-1.259, 2.52, -4.452], [1.258, 7.558, -4.449], [1.262, 2.516, -4.447], [1.26, 5.036, -4.454], [-1.26, 7.552, -4.446], [0.0, 0.0, -3.561], [0.0, 2.518, -3.561], [-2.518, 2.518, -3.561], [-2.518, 5.036, -3.561], [2.518, 2.518, -3.561], [2.518, 5.036, -3.561], [0.0, 5.036, -3.561], [0.0, 7.553, -3.561], [0.0, 1.259, -2.67], [0.0, 3.777, -2.67], [-2.518, 3.777, -2.67], [-2.518, 6.294, -2.67], [2.518, 3.777, -2.67], [2.518, 6.294, -2.67], [0.0, 6.294, -2.67], [0.0, 8.812, -2.67], [-3.777, 3.777, -1.78], [1.259, 1.259, -1.78], [-1.259, 1.259, -1.78], [-1.259, 3.777, -1.78], [-1.259, 6.294, -1.78], [3.777, 3.777, -1.78], [1.259, 3.777, -1.78], [1.259, 6.294, -1.78], [-3.777, 5.036, -0.89], [1.259, 2.518, -0.89], [-1.259, 2.518, -0.89], [-1.259, 5.036, -0.89], [-1.259, 7.553, -0.89], [3.777, 5.036, -0.89], [1.259, 5.036, -0.89], [1.259, 7.553, -0.89], [-2.518, 2.518, 0.0], [-2.518, 5.036, 0.0], [0.0, 0.0, 0.0], [0.0, 2.518, 0.0], [0.0, 5.036, 0.0], [0.0, 7.553, 0.0], [2.518, 2.518, 0.0], [2.518, 5.036, 0.0], [-2.518, 3.777, 0.89], [-2.518, 6.294, 0.89], [0.0, 1.259, 0.89], [0.0, 3.777, 0.89], [0.0, 6.294, 0.89], [0.0, 8.812, 0.89], [2.518, 3.777, 0.89], [2.518, 6.294, 0.89], [-1.259, 1.259, 1.78], [-1.259, 3.777, 1.78], [-3.777, 3.777, 1.78], [1.259, 1.259, 1.78], [1.259, 3.777, 1.78], [1.259, 6.294, 1.78], [-1.259, 6.294, 1.78], [3.777, 3.777, 1.78], [-1.259, 2.518, 2.67], [-1.259, 5.036, 2.67], [-3.777, 5.036, 2.67], [1.259, 2.518, 2.67], [1.259, 5.036, 2.67], [1.259, 7.553, 2.67], [-1.259, 7.553, 2.67], [3.777, 5.036, 2.67], [0.0, 0.0, 3.561], [0.0, 2.518, 3.561], [-2.518, 2.518, 3.561], [-2.518, 5.036, 3.561], [2.518, 2.518, 3.561], [2.518, 5.036, 3.561], [0.0, 5.036, 3.561], [0.0, 7.553, 3.561], [-0.0, 8.811, 4.455], [-0.003, 3.776, 4.448], [2.516, 3.778, 4.447], [2.516, 6.295, 4.447], [0.003, 6.296, 4.449], [-0.003, 1.259, 4.448], [-2.517, 3.776, 4.45], [-2.519, 6.295, 4.45], [1.257, 3.777, 5.333], [-3.777, 6.294, 5.338], [-1.261, 8.812, 5.34], [-1.261, 1.258, 5.334], [1.259, 6.295, 5.341], [-1.263, 3.776, 5.34], [-3.775, 3.776, 5.341], [-1.258, 6.296, 5.336], [1.256, 2.519, 6.226], [1.258, 5.034, 6.225], [-1.262, 2.514, 6.228], [3.775, 5.037, 6.227], [1.255, 7.555, 6.235], [-1.26, 5.038, 6.229], [-1.258, 7.555, 6.231], [-3.778, 5.036, 6.233], [-0.002, 2.524, 7.08], [0.002, 5.023, 7.084], [2.517, 2.534, 7.086], [2.514, 7.54, 7.091], [2.519, 5.03, 7.084], [-5.039, 5.045, 7.088], [-0.002, 7.544, 7.095], [-2.518, 5.044, 7.094], [0.002, 3.771, 7.904], [2.517, 3.779, 7.909], [-0.014, 1.281, 7.913], [2.541, 6.276, 7.914], [-2.529, 3.753, 7.918], [-2.515, 6.294, 7.919], [-0.001, 8.835, 7.923], [-0.013, 6.29, 7.914], [1.641, 5.36, 10.242], [-1.464, 6.319, 10.245], [0.537, 2.266, 10.258], [-0.423, 9.257, 10.273], [-2.424, 3.373, 10.288], [-0.372, 4.34, 11.567], [2.553, 3.293, 11.567], [3.613, 6.311, 11.589], [0.603, 7.298, 11.59], [-3.479, 5.335, 11.598], [-1.435, 6.326, 12.929], [-2.415, 3.313, 12.938], [-0.444, 9.318, 12.937], [1.613, 5.307, 12.946], [0.564, 2.313, 12.948], [0.593, 7.321, 14.297], [-0.419, 4.326, 14.31], [3.61, 6.319, 14.312], [2.593, 3.291, 14.312], [-3.454, 5.32, 14.295], [-1.432, 6.323, 15.652], [-2.44, 3.301, 15.652], [1.596, 5.31, 15.661], [0.58, 2.299, 15.661], [-0.418, 9.339, 15.654], [0.582, 7.32, 17.01], [-0.435, 4.31, 17.015], [3.607, 6.32, 17.021], [2.612, 3.298, 17.016], [-3.439, 5.322, 17.01], [-1.429, 6.32, 18.382], [-2.455, 3.296, 18.378], [1.586, 5.299, 18.374], [0.589, 2.304, 18.374], [-0.402, 9.342, 18.378]]}, "structure_relaxed_in_r2scan": {"lattice_angstrom": [[5.035, 5.035, 0.0], [-5.035, 5.035, 0.0], [3.614, 1.266, 32.581]], "species": ["Cu", "Cu", "Cu", "Cu", "Cu", "Pd", "Pd", "Pd", "Pd", "Pd", "Cu", "Cu", "Cu", "Cu", "Cu", "O", "O", "O", "O", "O", "O", "O", "O", "C", "C", "C", "C", "C", "C", "C", "C", "C", "C", "C", "C", "C", "C", "C", "C", "C", "C", "C", "C", "C", "C", "C", "C", "C", "C", "C", "C", "C", "C", "C", "C", "C", "C", "C", "C", "C", "C", "C", "C", "C", "C", "C", "C", "C", "C", "C", "C", "C", "C", "C", "C", "C", "C", "C", "C", "C", "C", "C", "C", "C", "C", "C", "C", "C", "C", "C", "C", "C", "C", "C", "C", "C", "C", "C", "C", "C", "C", "C", "C", "C", "C", "C", "C", "C", "C", "C", "C", "C", "C", "C", "C", "C", "C", "C", "C", "C", "C", "C", "C", "C", "C", "C", "C", "C", "C", "C", "C", "C", "C", "C", "C", "C", "C", "C", "C", "C", "C", "C", "C", "C", "C", "C", "C", "C", "C", "C", "C", "C", "C", "C", "C", "C", "C", "C", "C", "O", "O", "O", "O", "O", "O", "O", "O", "Pd", "Pd", "Pd", "Pd", "Pd", "Cu", "Cu", "Cu", "Cu", "Cu", "Pd", "Pd", "Pd", "Pd", "Pd", "Cu", "Cu", "Cu", "Cu", "Cu", "Pd", "Pd", "Pd", "Pd", "Pd", "Cu", "Cu", "Cu", "Cu", "Cu", "Pd", "Pd", "Pd", "Pd", "Pd"], "cartesian_positions_angstrom": [[-3.014, 6.024, -12.649], [2.999, 4.085, -12.646], [-0.981, 2.025, -12.662], [0.963, 8.087, -12.663], [-0.008, 5.053, -12.642], [2.008, 6.138, -11.312], [-2.027, 3.976, -11.314], [-1.073, 7.154, -11.25], [1.061, 2.949, -11.249], [-0.006, 0.023, -11.282], [-0.007, 5.052, -10.176], [0.996, 8.111, -10.007], [-1.014, 2.007, -10.012], [2.977, 4.161, -9.992], [-2.989, 5.946, -9.981], [-2.518, 5.022, -8.34], [2.52, 5.058, -8.339], [5.035, 5.032, -8.339], [0.003, 5.036, -8.317], [1.248, 7.563, -7.934], [-1.253, 2.516, -7.936], [1.266, 2.525, -7.904], [-1.267, 7.561, -7.906], [2.519, 7.556, -7.1], [-0.025, 7.56, -7.088], [0.026, 2.521, -7.089], [-2.514, 5.044, -7.095], [2.512, 5.033, -7.095], [5.034, 5.038, -7.106], [-2.515, 7.557, -7.075], [-0.0, 5.039, -7.083], [2.516, 6.296, -6.253], [-2.517, 3.781, -6.253], [0.001, 1.262, -6.246], [0.003, 3.778, -6.239], [-2.519, 6.297, -6.237], [-0.005, 6.301, -6.24], [2.516, 3.782, -6.237], [-0.001, 8.818, -6.242], [3.777, 6.3, -5.345], [-1.26, 8.809, -5.337], [1.26, 3.774, -5.332], [1.259, 6.304, -5.343], [-3.778, 6.297, -5.337], [-1.261, 3.769, -5.342], [-3.776, 3.771, -5.343], [-1.261, 6.301, -5.333], [3.777, 5.037, -4.454], [-1.259, 5.034, -4.452], [-3.777, 5.035, -4.452], [-1.26, 2.517, -4.446], [1.26, 7.555, -4.445], [1.258, 2.517, -4.441], [1.259, 5.04, -4.452], [-1.258, 7.555, -4.439], [0.0, 0.0, -3.561], [0.0, 2.518, -3.561], [-2.518, 2.518, -3.561], [-2.518, 5.036, -3.561], [2.518, 2.518, -3.561], [2.518, 5.036, -3.561], [0.0, 5.036, -3.561], [0.0, 7.553, -3.561], [0.0, 1.259, -2.67], [0.0, 3.777, -2.67], [-2.518, 3.777, -2.67], [-2.518, 6.294, -2.67], [2.518, 3.777, -2.67], [2.518, 6.294, -2.67], [0.0, 6.294, -2.67], [0.0, 8.812, -2.67], [-3.777, 3.777, -1.78], [1.259, 1.259, -1.78], [-1.259, 1.259, -1.78], [-1.259, 3.777, -1.78], [-1.259, 6.294, -1.78], [3.777, 3.777, -1.78], [1.259, 3.777, -1.78], [1.259, 6.294, -1.78], [-3.777, 5.036, -0.89], [1.259, 2.518, -0.89], [-1.259, 2.518, -0.89], [-1.259, 5.036, -0.89], [-1.259, 7.553, -0.89], [3.777, 5.036, -0.89], [1.259, 5.036, -0.89], [1.259, 7.553, -0.89], [-2.518, 2.518, 0.0], [-2.518, 5.036, 0.0], [0.0, 0.0, 0.0], [0.0, 2.518, 0.0], [0.0, 5.036, 0.0], [0.0, 7.553, 0.0], [2.518, 2.518, 0.0], [2.518, 5.036, 0.0], [-2.518, 3.777, 0.89], [-2.518, 6.294, 0.89], [0.0, 1.259, 0.89], [0.0, 3.777, 0.89], [0.0, 6.294, 0.89], [0.0, 8.812, 0.89], [2.518, 3.777, 0.89], [2.518, 6.294, 0.89], [-1.259, 1.259, 1.78], [-1.259, 3.777, 1.78], [-3.777, 3.777, 1.78], [1.259, 1.259, 1.78], [1.259, 3.777, 1.78], [1.259, 6.294, 1.78], [-1.259, 6.294, 1.78], [3.777, 3.777, 1.78], [-1.259, 2.518, 2.67], [-1.259, 5.036, 2.67], [-3.777, 5.036, 2.67], [1.259, 2.518, 2.67], [1.259, 5.036, 2.67], [1.259, 7.553, 2.67], [-1.259, 7.553, 2.67], [3.777, 5.036, 2.67], [0.0, 0.0, 3.561], [0.0, 2.518, 3.561], [-2.518, 2.518, 3.561], [-2.518, 5.036, 3.561], [2.518, 2.518, 3.561], [2.518, 5.036, 3.561], [0.0, 5.036, 3.561], [0.0, 7.553, 3.561], [0.002, 8.813, 4.452], [-0.005, 3.776, 4.45], [2.519, 3.778, 4.45], [2.514, 6.294, 4.451], [0.0, 6.294, 4.451], [-0.0, 1.258, 4.451], [-2.521, 3.776, 4.451], [-2.516, 6.294, 4.451], [1.257, 3.777, 5.337], [-3.775, 6.296, 5.341], [-1.258, 8.814, 5.342], [-1.261, 1.259, 5.339], [1.257, 6.293, 5.344], [-1.263, 3.777, 5.343], [-3.777, 3.778, 5.346], [-1.258, 6.294, 5.344], [1.256, 2.519, 6.232], [1.257, 5.033, 6.233], [-1.259, 2.516, 6.232], [3.773, 5.038, 6.233], [1.255, 7.554, 6.238], [-1.261, 5.034, 6.238], [-1.26, 7.555, 6.235], [-3.778, 5.038, 6.239], [-0.002, 2.524, 7.099], [-0.0, 5.036, 7.1], [2.515, 2.521, 7.098], [2.517, 7.551, 7.102], [2.515, 5.034, 7.098], [-5.04, 5.034, 7.104], [-0.003, 7.541, 7.107], [-2.519, 5.043, 7.109], [-0.004, 3.781, 7.911], [2.519, 3.774, 7.906], [0.005, 1.277, 7.916], [2.509, 6.282, 7.916], [-2.516, 3.759, 7.932], [-2.525, 6.291, 7.926], [-0.002, 8.828, 7.928], [0.004, 6.296, 7.926], [1.615, 5.327, 10.5], [-1.439, 6.321, 10.504], [0.564, 2.28, 10.499], [-0.427, 9.297, 10.501], [-2.421, 3.338, 10.501], [-0.394, 4.313, 11.807], [2.572, 3.298, 11.807], [3.609, 6.316, 11.809], [0.6, 7.314, 11.811], [-3.463, 5.322, 11.813], [-1.431, 6.322, 13.156], [-2.429, 3.303, 13.154], [-0.431, 9.334, 13.157], [1.6, 5.311, 13.169], [0.578, 2.297, 13.168], [0.588, 7.328, 14.513], [-0.424, 4.31, 14.516], [3.607, 6.32, 14.518], [2.599, 3.296, 14.518], [-3.447, 5.312, 14.513], [-1.43, 6.321, 15.864], [-2.438, 3.298, 15.87], [1.591, 5.314, 15.87], [0.586, 2.293, 15.87], [-0.42, 9.343, 15.872], [0.583, 7.324, 17.211], [-0.431, 4.307, 17.206], [3.606, 6.321, 17.217], [2.607, 3.299, 17.206], [-3.443, 5.318, 17.211], [-1.43, 6.322, 18.566], [-2.45, 3.297, 18.582], [1.595, 5.3, 18.562], [0.582, 2.307, 18.562], [-0.408, 9.346, 18.584]]}}], "notes_on_the_results": {"notes": ["the search could add or remove atoms at the chemical potentials given, as if from a reservoir, and the interface energy includes what that gained; had the two crystals been their only source, with pure elements left over, the same cells would give 0.00 J/m², or less if those elements reacted in turn"]}, "run_times": ["structure search with the learned potential PET-MAD, 4 runs (136 to 208 atoms): 973 to 1,708 s each on 16 vCPUs (AMD EPYC).", "r²SCAN relaxation in our DFT code, 4 runs (136 to 208 atoms): 254 to 847 s each on 16 vCPUs (AMD EPYC).", "r²SCAN single point in our DFT code, 4 runs (136 to 208 atoms): 427 to 1,145 s each on 16 vCPUs (AMD EPYC)."]}